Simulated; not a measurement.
{"defect": "Zn in place of Al", "place": "0.0 Å into the amorphous InGaZnO₄ from interface 1, amorphous InGaZnO₄ under amorphous Al₂O₃", "stack": "amorphous Al₂O₃ on amorphous InGaZnO₄", "series": ["Zn on the Al site of amorphous Al₂O₃ in a stack of amorphous Al₂O₃ on amorphous InGaZnO₄, by its depth at interface 1, amorphous InGaZnO₄ under amorphous Al₂O₃"], "model": "The clean cell has 270 atoms and is 11.0 × 11.0 Å in the plane. It repeats 14 Å of amorphous InGaZnO₄ and 11 Å of amorphous Al₂O₃, with no vacuum. The periodic stack has 14 Å of amorphous InGaZnO₄ and 11 Å of amorphous Al₂O₃, with two abrupt interfaces and no hydrogen. Both glasses were melted and quenched together, with walls to keep their cations from mixing, on the learned potential NEP89, and then annealed on the learned potential PET-MAD, while a restraint kept the layers from polarising along the normal. This one was chosen from 8 that r²SCAN relaxed, by their energies, gaps, built-in fields and odd coordinations. r²SCAN aged it by keeping whichever of 630 local disturbances lowered it, and relaxed its atoms and its period at a fixed area. The disorder of so small a cell leaves a built-in field of about 0.4 V/nm in the amorphous InGaZnO₄, in r²SCAN. It is one model of many possible local structures.", "method": "Plane-wave PAW DFT in our DFT code, with waves that fade out about a cutoff of 510 eV and end at 561, the one k-point (¼, ¼, ¼) and 0.01 eV of Gaussian smearing. The meta-GGA r²SCAN and the screened hybrid HSE06 each relaxed all the atoms, at a fixed lattice. The learned potential PET-MAD, which knows no charge, relaxed 50 starts near this site and proposed 20 forms. Rough neutral single points, and then the relaxed states' orbitals, suggested which charges could be stable with the Fermi level between about 0.0 and 4.2 eV on HSE06's scale below. No charge past ±4 was tried, nor past ±2 in a cell that differs from the clean one only by an O atom or an added H. r²SCAN relaxed the likeliest forms, and some that were built by rule, with the charge +4, +3, +2, +1, 0 or −1. In each charge that it held, it also relaxed any new form among the lowest two that another learned potential found from those forms and 32 or more distortions. That search had two rounds, whose starts and forms are counted together, repeats included. The second had more and other distortions, and handed up to twice as many forms to r²SCAN. HSE06 relaxed the lowest of them and further starts, with the charge +1, 0 or −1. Each charge's lowest state was then solved again, in every functional, with a free spin and a search for lower electronic states. A charge counts only if it stays at the defect. Its periodic images are removed by this study's own solution of Komsa and Pasquarello's model, with a Gaussian charge and a fitted dipole between layers of calculated permittivity, lined up at the far atoms. As a check, HSE06 relaxed each state again in a cell of twice the area, without that search. A layer's band edges are calculated apart, in the same functional on a k-mesh, and lined up by the potential at its inner atoms. They are the bulk material's, and lack a thin layer's confinement, though a monolayer's are those of the lone sheet. A crystal's have r²SCAN's shift from spin–orbit coupling, which nothing else has, and a glass's lie in the tails of its bands. No energy has vibrations or temperature.", "known_errors": "Against 10 measured levels of dangling bonds at Si and SiC under SiO₂, HSE06 was 0.58 eV off on average (28% of the gap). That failed our check, as it did no better between like cases than predicting no change. On Si its +1/0 levels were on average 0.31 eV too low (28%), and its 0/−1 levels 0.13 eV too high (12%). On SiC those of a C adatom over a second-layer C, which may not be the measured centre, were 2.01 eV too high (62%). Against 46 measured levels of main-group defects in bulk crystals, placed in the middle of such stacks' channels, HSE06 gave a value for 43, and was 0.13 eV off on average (7% of the gap). That missed our marks, but beat predicting no change between like cases. Against 24 measured levels of transition metals placed likewise, HSE06 was 0.18 eV off on average (13% of the gap). That passed our check. Against 9 measured levels in insulators, which are less surely assigned, HSE06 gave a value for 7, and was 0.54 eV off on average (8% of the insulator's calculated gap), mostly too low. That missed our marks, but beat predicting no change between like cases. Against 36 measured valence offsets at insulators, HSE06 was 0.73 eV off on average (36% of their size), mostly too low. That missed our marks, but beat predicting no change between like cases. HSE06's isotropic hyperfine couplings were a median of 22% from 9 measured ones. That missed our marks, but beat predicting no change between like cases. This stack's HSE06 barrier for holes from amorphous InGaZnO₄ into amorphous Al₂O₃, as a mean over its interfaces, is 1.21 eV (127%) under one laboratory's measurement, and has the opposite sign, so which side's band edge is the higher is probably wrong here. A 4×4 k-mesh moved r²SCAN's formation energies of seven defects by up to 0.03 eV (about 1%) in a stack on Si that is 12 Å wide, and a Si vacancy's by 0.18 eV (about 5%) in one of 11 Å. The search for forms had one round unless the method says two, and it can miss a lower one, above all in a glass. After one round, a harder search put some charge over 0.1 eV lower in r²SCAN in 18 of 70 random defects, by 0.55 eV on average (19% of those formation energies) and up to 1.3. After two, a third round did so in 8 of 50 others, by 0.47 eV on average (23% of those formation energies) and up to 1.0. A state with fewer than two unpaired electrons had our DFT code's light search for lower electronic states, and its standard one lowered none of 180 such states. In 139 defects, VASP's r²SCAN levels on the same structures differed by 0.02 eV on average (0.8% of the first layer's HSE06 gap).", "notes": ["In HSE06's charge +1 the stack's own anions have bonded to each other (O78–O130), which takes two holes. A level that makes such a bond may be the stack's own, and the search reaches it beside only some defects.", "A level within about 1 eV of an edge of amorphous InGaZnO₄ may be that of a carrier which the glass traps by itself, beside the defect.", "In HSE06 the valence band of amorphous Al₂O₃ reaches into the gap of amorphous InGaZnO₄, to 0.39 eV, so a level or a Fermi level under that lies in that band."], "conventions": "Edges, levels and orbitals count from each functional's own valence edge of amorphous InGaZnO₄, where that layer comes nearest to the defect. A formation energy has the Fermi level there, and exchanges atoms with hcp Zn and fcc Al. A solid element has its r²SCAN structure, a dense k-mesh, and no spin unless it's Cr, Mn, Fe, Co or Ni. A hybrid's energy for a metal is a doubtful zero, as the program often warned there of an unstable state, and its search lowered Co and Ni by 0.1 to 0.3 eV an atom. Atoms keep their numbers in the clean stack. The near atoms' places count from the defect's centre, with z across the layers. Each is at its periodic image nearest that, so a bond may cross the cell's edge. An IAO charge is an atom's charge in our DFT code's intrinsic atomic orbitals. A distortion includes any shift of whole layers against each other, which so small a cell can exaggerate.", "the_site_in_the_clean_stack_in_HSE06": {"atoms": [{"atom": "Al149", "bonds_angstrom": ["O 1.748", "O 1.766", "O 1.807", "O 1.815", "O 2.184"], "iao_charge": 1.29}]}, "band_edges_eV": {"HSE06": {"amorphous InGaZnO₄": {"valence": 0.0, "conduction": 2.62}, "amorphous Al₂O₃": {"valence": 0.39, "conduction": 5.83}}, "HISS": {"amorphous InGaZnO₄": {"valence": 0.0, "conduction": 3.55}, "amorphous Al₂O₃": {"valence": 0.32, "conduction": 6.83}}, "TASK": {"amorphous InGaZnO₄": {"valence": 0.0, "conduction": 2.47}, "amorphous Al₂O₃": {"valence": 0.29, "conduction": 6.41}}, "r²SCAN": {"amorphous InGaZnO₄": {"valence": 0.0, "conduction": 1.51}, "amorphous Al₂O₃": {"valence": 0.36, "conduction": 4.73}}}, "lowest held charges as the Fermi level rises through the gap of amorphous InGaZnO₄": {"HSE06": ["+1", "−1"], "HISS": ["+1", "−1"], "TASK": ["+1", "−1"], "r²SCAN": ["+1", "0", "−1"]}, "charge_transition_levels": [{"charges": "+1/0", "eV": {"HSE06": 1.94, "HISS": 2.5, "TASK": 0.37, "r²SCAN": 0.52}, "against amorphous InGaZnO₄": {"in the gap": ["HSE06", "HISS", "TASK", "r²SCAN"]}, "in_HSE06": {"both_charges_can_be_the_lowest": false, "mass_weighted_distortion_angstrom_root_u": 13.8, "note": "The two charges differ in their bonds, so the distortion and any relaxation energy include that rebonding, which may have a barrier.", "from the edges of amorphous InGaZnO₄, eV": {"over_valence": 1.94, "under_conduction": 0.68}, "from the edges of amorphous Al₂O₃, eV": {"over_valence": 1.55, "under_conduction": 3.89}, "eV in a cell of twice the area": 1.87}}, {"charges": "+1/−1", "eV": {"HSE06": 1.56, "HISS": 2.11, "TASK": 0.35, "r²SCAN": 0.57}, "against amorphous InGaZnO₄": {"in the gap": ["HSE06", "HISS", "TASK", "r²SCAN"]}, "in_HSE06": {"both_charges_can_be_the_lowest": true, "mass_weighted_distortion_angstrom_root_u": 18.3, "note": "The two charges differ in their bonds, so the distortion and any relaxation energy include that rebonding, which may have a barrier.", "from the edges of amorphous InGaZnO₄, eV": {"over_valence": 1.56, "under_conduction": 1.06}, "from the edges of amorphous Al₂O₃, eV": {"over_valence": 1.18, "under_conduction": 4.26}, "eV in a cell of twice the area": 1.57}}, {"charges": "0/−1", "eV": {"HSE06": 1.19, "HISS": 1.73, "TASK": 0.34, "r²SCAN": 0.62}, "against amorphous InGaZnO₄": {"in the gap": ["HSE06", "HISS", "TASK", "r²SCAN"]}, "in_HSE06": {"both_charges_can_be_the_lowest": false, "mass_weighted_distortion_angstrom_root_u": 6.5, "note": "The two charges differ in their bonds, so the distortion and any relaxation energy include that rebonding, which may have a barrier.", "from the edges of amorphous InGaZnO₄, eV": {"over_valence": 1.19, "under_conduction": 1.44}, "from the edges of amorphous Al₂O₃, eV": {"over_valence": 0.8, "under_conduction": 4.64}, "at the fixed atoms of charge 0": {"vertical_level_eV": 2.51, "relaxation_energy_eV": 1.33}, "at the fixed atoms of charge −1": {"vertical_level_eV": 0.18, "relaxation_energy_eV": 1.01}, "eV in a cell of twice the area": 1.26}}], "U = E(q+1) + E(q−1) − 2E(q), in eV, by q": {"0": {"HSE06": -0.75, "HISS": -0.77, "TASK": -0.03, "r²SCAN": 0.1}}, "charge_states": [{"charge": "+1", "formation_energy_eV": {"HSE06": 4.21, "HISS": 3.98, "r²SCAN": 5.28}, "in_HSE06": {"net_spin_moment_mu_B": 0, "atoms": [{"atom": "Zn271", "bonds_angstrom": {"O105": 1.842, "O204": 1.866, "O134": 1.937, "O82": 2.154}, "bond_angles_degrees": [81.3, 87.3, 106.7, 108.6, 119.9, 130.9], "iao_charge": 1.55}, {"atom": "In40", "bonds_angstrom": {"O105": 2.042, "O90": 2.119, "O246": 2.123, "O130": 2.183, "O103": 2.222}, "iao_charge": 1.28, "iao_charge_in_the_clean_stack": 1.29}, {"atom": "O78", "bonds_angstrom": {"O130": 1.467, "Ga18": 2.006, "In30": 2.164}, "bond_angles_degrees": [97.1, 103.9, 139.5], "iao_charge": -0.44, "iao_charge_in_the_clean_stack": -0.83}], "new_bonds_angstrom": {"In25–O134": 2.38, "O78–O130": 1.47, "O82–Zn271": 2.15, "O105–Zn271": 1.84, "O134–Zn271": 1.94, "O204–Zn271": 1.87}, "broken_bonds_angstrom": {"In40–O78": 2.67}, "largest_move_of_a_host_atom_angstrom": {"within 5 Å": 1.08, "beyond": 0.2}, "included_correction_for_periodic_images_eV": 0.01, "near_atoms_angstrom": {"Zn271": [0.07, 0.03, 0.15], "O105": [0.29, 1.68, -0.64], "O204": [1.19, -1.46, 0.22], "O134": [-1.67, -0.47, 0.87], "O82": [0.74, 0.22, 2.19], "O130": [0.5, -0.08, -2.79], "Al172": [1.47, -1.52, 2.0], "Al171": [-1.17, -0.54, 2.63], "Al169": [0.58, 2.93, 0.52], "O112": [-2.57, 0.48, -1.69], "Ga8": [1.08, -2.75, -0.99], "Al179": [-3.17, -0.03, -0.09], "In31": [-1.57, -1.11, -2.56], "In40": [1.52, 1.77, -2.27], "O246": [2.93, 0.35, -1.57], "In25": [-1.68, -2.83, 0.66], "Al153": [2.53, 1.0, 2.0], "O78": [1.44, -0.34, -3.89], "Ga18": [2.97, -0.99, -2.77], "O90": [0.65, 3.07, -3.69], "O103": [3.31, 2.46, -3.39], "In30": [0.17, -1.04, -5.5]}}, "change of HSE06's formation energy in a cell of twice the area, eV": 0.06, "higher_forms_without_the_electronic_search": {"r²SCAN": [{"eV_higher": 0.65, "net_spin_moment_mu_B": 0, "new_bonds_angstrom": {"In25–O134": 2.36, "In25–O204": 2.38, "In39–O117": 2.27, "O82–Zn271": 2.04, "O105–Zn271": 1.88, "O130–O246": 1.48, "O130–Zn271": 2.29, "O134–Zn271": 2.04, "O204–Zn271": 1.94}, "broken_bonds_angstrom": {"In25–O117": 3.12, "In31–O130": 4.51, "In39–O72": 2.85, "In40–O246": 3.03}}, {"eV_higher": 0.73, "net_spin_moment_mu_B": 0, "new_bonds_angstrom": {"In25–O134": 2.41, "O82–Zn271": 1.99, "O105–Zn271": 1.85, "O130–Zn271": 1.91, "O134–Zn271": 2.1, "O204–Zn271": 1.85}}, {"eV_higher": 0.76, "net_spin_moment_mu_B": 0, "new_bonds_angstrom": {"In25–O134": 2.4, "In39–O117": 2.31, "O82–Zn271": 1.98, "O105–Zn271": 1.85, "O130–Zn271": 1.9, "O134–Zn271": 2.1, "O204–Zn271": 1.89}, "broken_bonds_angstrom": {"In25–O117": 2.56, "In39–O72": 2.99}}, {"eV_higher": 0.96, "net_spin_moment_mu_B": 0, "new_bonds_angstrom": {"In25–O134": 2.42, "In25–O204": 2.32, "In39–O117": 2.16, "O82–Zn271": 1.98, "O105–Zn271": 1.85, "O130–O204": 1.51, "O130–Zn271": 1.94, "O134–Zn271": 1.93}, "broken_bonds_angstrom": {"In25–O117": 3.15, "In40–O130": 3.15, "Al172–O204": 2.39}}]}}, {"charge": "0", "formation_energy_eV": {"HSE06": 6.15, "HISS": 6.47, "r²SCAN": 5.8}, "in_HSE06": {"net_spin_moment_mu_B": 1, "atoms": [{"atom": "Zn271", "bonds_angstrom": {"O105": 1.864, "O204": 1.952, "O134": 2.004, "O82": 2.093, "O130": 2.104}, "iao_charge": 1.58}, {"atom": "O130", "bonds_angstrom": {"Zn271": 2.104, "In31": 2.107, "In40": 2.215}, "bond_angles_degrees": [97.4, 100.5, 138.6], "iao_charge": -0.59, "iao_charge_in_the_clean_stack": -0.87}, {"atom": "In22", "bonds_angstrom": {"O231": 2.044, "O203": 2.094, "O131": 2.153, "O64": 2.183, "O77": 2.191}, "iao_charge": 1.24, "iao_charge_in_the_clean_stack": 1.23}, {"atom": "O65", "bonds_angstrom": {"Ga19": 1.822, "Zn46": 1.978, "In35": 2.295}, "bond_angles_degrees": [98.5, 122.9, 138.2], "iao_charge": -0.97, "iao_charge_in_the_clean_stack": -0.95}, {"atom": "In25", "bonds_angstrom": {"O106": 2.152, "O225": 2.194, "O122": 2.202, "O229": 2.221, "O204": 2.38, "O134": 2.389}, "iao_charge": 1.31, "iao_charge_in_the_clean_stack": 1.31}, {"atom": "O117", "bonds_angstrom": {"Ga8": 1.86, "In39": 2.198, "In31": 2.225}, "bond_angles_degrees": [90.0, 117.4, 133.9], "iao_charge": -0.84, "iao_charge_in_the_clean_stack": -0.82}, {"atom": "In39", "bonds_angstrom": {"O218": 2.065, "O102": 2.075, "O70": 2.123, "O261": 2.195, "O117": 2.198}, "iao_charge": 1.24, "iao_charge_in_the_clean_stack": 1.25}, {"atom": "O72", "bonds_angstrom": {"Ga1": 1.841, "Ga2": 1.872, "In21": 2.397}, "bond_angles_degrees": [110.6, 115.5, 117.4], "iao_charge": -0.8, "iao_charge_in_the_clean_stack": -0.8}], "new_bonds_angstrom": {"In25–O134": 2.39, "In25–O204": 2.38, "In39–O117": 2.2, "O82–Zn271": 2.09, "O105–Zn271": 1.86, "O130–Zn271": 2.1, "O134–Zn271": 2.0, "O204–Zn271": 1.95}, "broken_bonds_angstrom": {"In22–O65": 2.73, "In25–O117": 2.88, "In39–O72": 3.0}, "largest_move_of_a_host_atom_angstrom": {"within 5 Å": 0.67, "beyond": 0.39}, "hirshfeld_spins": {"O130": 0.69}, "hyperfine_couplings_MHz": [{"atom": "O130", "isotope": "O-17", "isotropic": -37.0, "principal_values": [-265.0, 75.9, 78.2]}, {"atom": "O105", "isotope": "O-17", "isotropic": -44.9, "principal_values": [-82.5, -26.2, -26.1]}, {"atom": "Zn271", "isotope": "Zn-67", "isotropic": -63.7, "principal_values": [-77.9, -60.7, -52.6]}, {"atom": "O78", "isotope": "O-17", "isotropic": -9.0, "principal_values": [-37.7, 5.1, 5.5]}], "localised_orbitals": [{"eV": 2.15, "spin": "down", "filling": 0.0, "share_on_the_near_atoms": 0.86, "largest_shares": {"O130": 0.62, "O105": 0.1}}], "included_correction_for_periodic_images_eV": 0.0, "near_atoms_angstrom": {"Zn271": [0.0, 0.0, 0.0], "O105": [0.36, 1.67, -0.75], "O204": [0.51, -1.87, 0.25], "O134": [-1.75, -0.41, 0.9], "O82": [0.67, 0.19, 1.97], "O130": [0.1, -0.34, -2.07], "Al172": [1.32, -1.55, 1.96], "Al171": [-1.22, -0.46, 2.65], "Al169": [0.58, 2.92, 0.4], "In31": [-1.84, -1.07, -2.44], "Ga8": [0.91, -2.86, -1.22], "O112": [-2.73, 0.59, -1.63], "In40": [1.34, 1.42, -2.59], "Al179": [-3.25, 0.03, -0.04], "Al153": [2.44, 0.98, 1.93], "O246": [2.85, 0.22, -1.59], "In25": [-1.63, -2.79, 0.75], "O229": [-0.48, -2.15, 2.54], "O117": [-0.78, -2.98, -2.0], "O106": [-3.12, -1.91, -0.52], "O225": [-1.45, -4.94, 0.35], "O70": [-3.02, -2.33, -3.56], "O122": [-3.14, -3.66, 2.09], "In39": [-1.54, -3.83, -3.87], "Ga2": [-0.95, 3.92, -4.1], "O218": [0.02, -3.0, -4.93], "O102": [-1.24, 5.35, -2.92], "O261": [-2.51, -3.59, -5.83], "O72": [-0.78, 4.9, -5.68], "Ga1": [0.92, 5.24, -6.29], "In21": [-2.2, 4.21, -7.49], "O64": [-4.32, -3.12, -8.14], "O203": [-2.12, -4.91, -8.47], "O131": [-3.79, -2.04, -10.34], "In22": [-3.45, -4.11, -9.88], "O231": [-4.85, 5.4, -9.77], "O77": [-2.12, -4.49, -11.58], "In35": [4.39, -5.12, -10.73], "Ga19": [-5.14, -1.93, -11.6], "Zn46": [-4.1, -3.79, 12.11], "O65": [-5.24, -3.72, -11.92]}}, "change of HSE06's formation energy in a cell of twice the area, eV": -0.01}, {"charge": "−1", "formation_energy_eV": {"HSE06": 7.34, "HISS": 8.2, "r²SCAN": 6.42}, "in_HSE06": {"net_spin_moment_mu_B": 0, "atoms": [{"atom": "Zn271", "bonds_angstrom": {"O105": 1.89, "O134": 1.99, "O204": 2.023, "O130": 2.038, "O82": 2.224}, "iao_charge": 1.55}, {"atom": "In22", "bonds_angstrom": {"O231": 2.052, "O203": 2.08, "O131": 2.145, "O64": 2.156, "O77": 2.197}, "iao_charge": 1.24, "iao_charge_in_the_clean_stack": 1.23}, {"atom": "O65", "bonds_angstrom": {"Ga19": 1.816, "Zn46": 1.976, "In35": 2.267}, "bond_angles_degrees": [98.7, 122.9, 138.2], "iao_charge": -0.99, "iao_charge_in_the_clean_stack": -0.95}, {"atom": "In25", "bonds_angstrom": {"O106": 2.155, "O225": 2.187, "O122": 2.217, "O229": 2.254, "O204": 2.273, "O134": 2.429}, "iao_charge": 1.31, "iao_charge_in_the_clean_stack": 1.31}, {"atom": "O117", "bonds_angstrom": {"Ga8": 1.873, "In39": 2.125, "In31": 2.305}, "bond_angles_degrees": [88.9, 102.6, 132.8], "iao_charge": -0.84, "iao_charge_in_the_clean_stack": -0.82}, {"atom": "In37", "bonds_angstrom": {"O203": 2.06, "O242": 2.116, "O261": 2.122, "O68": 2.202, "O218": 2.468}, "iao_charge": 1.19, "iao_charge_in_the_clean_stack": 1.18}, {"atom": "O100", "bonds_angstrom": {"Ga15": 1.82, "Zn57": 2.04, "Zn45": 2.069}, "bond_angles_degrees": [97.1, 101.2, 139.3], "iao_charge": -1.05, "iao_charge_in_the_clean_stack": -1.0}, {"atom": "In39", "bonds_angstrom": {"O102": 2.075, "O218": 2.107, "O117": 2.125, "O70": 2.142, "O261": 2.167}, "iao_charge": 1.23, "iao_charge_in_the_clean_stack": 1.25}], "new_bonds_angstrom": {"Ga8–O130": 2.23, "In21–O72": 2.35, "In25–O134": 2.43, "In25–O204": 2.27, "In37–O218": 2.47, "In39–O117": 2.13, "O82–Zn271": 2.22, "O105–Zn271": 1.89, "O130–Zn271": 2.04, "O134–Zn271": 1.99, "O204–Zn271": 2.02}, "broken_bonds_angstrom": {"In22–O65": 3.03, "In25–O117": 2.78, "In37–O100": 2.71, "In39–O72": 3.13}, "largest_move_of_a_host_atom_angstrom": {"within 5 Å": 0.76, "beyond": 0.54}, "localised_orbitals": [{"eV": 0.57, "spin": "both", "filling": 1.0, "share_on_the_near_atoms": 0.79, "largest_shares": {"O130": 0.33, "O204": 0.14, "Zn271": 0.12, "O105": 0.1}}], "included_correction_for_periodic_images_eV": 0.01, "near_atoms_angstrom": {"Zn271": [-0.07, -0.02, -0.07], "O105": [0.39, 1.69, -0.75], "O204": [0.45, -1.93, 0.32], "O134": [-1.77, -0.37, 0.91], "O130": [0.17, -0.64, -2.0], "O82": [0.65, 0.2, 2.02], "Al172": [1.28, -1.54, 1.97], "Al171": [-1.23, -0.43, 2.64], "Al169": [0.6, 2.96, 0.35], "Ga8": [0.83, -2.66, -1.32], "In40": [1.21, 1.22, -2.59], "In31": [-1.78, -1.04, -2.44], "Al153": [2.4, 1.0, 1.91], "O112": [-2.73, 0.61, -1.63], "Al179": [-3.26, 0.03, -0.04], "In25": [-1.61, -2.79, 0.73], "O246": [2.87, 0.16, -1.64], "O229": [-0.51, -2.14, 2.58], "O106": [-3.14, -1.89, -0.5], "O117": [-0.88, -3.1, -1.93], "O225": [-1.48, -4.94, 0.37], "O70": [-3.04, -2.25, -3.55], "O122": [-3.15, -3.63, 2.09], "In39": [-1.61, -3.82, -3.79], "O218": [-0.03, -3.06, -4.97], "O102": [-1.26, 5.32, -2.95], "O261": [-2.56, -3.64, -5.73], "O242": [-1.24, -1.47, -7.07], "In37": [-1.01, -3.57, -7.18], "Zn57": [0.14, -1.18, -8.55], "O68": [1.03, -4.37, -7.43], "O64": [-4.32, -3.16, -8.13], "O203": [-2.04, -4.89, -8.37], "O100": [-0.86, -2.55, -9.68], "Zn45": [-2.13, -1.22, -10.63], "In22": [-3.36, -4.12, -9.79], "O131": [-3.8, -2.11, -10.37], "Ga15": [-0.53, -3.74, -11.02], "O231": [-4.79, 5.41, -9.85], "O77": [-2.09, -4.53, -11.54], "In35": [4.42, -5.13, -10.77], "Ga19": [-5.15, -1.95, -11.62], "Zn46": [-4.13, -3.79, 12.06], "O65": [-5.35, -3.7, -12.03]}}, "change of HSE06's formation energy in a cell of twice the area, eV": 0.07, "higher_forms_without_the_electronic_search": {"HSE06": [{"eV_higher": 0.14, "net_spin_moment_mu_B": 0, "new_bonds_angstrom": {"In30–O130": 2.4, "In33–O242": 2.5, "O82–Al176": 2.06, "O105–Zn271": 1.87, "O130–Zn271": 2.12, "O134–Zn271": 1.98, "O204–Zn271": 1.89}, "broken_bonds_angstrom": {"In30–O242": 3.47, "Zn57–O100": 2.5}}], "r²SCAN": [{"eV_higher": 0.19, "net_spin_moment_mu_B": 0, "new_bonds_angstrom": {"In30–O130": 2.41, "In33–O242": 2.45, "O82–Al176": 2.09, "O105–Zn271": 1.86, "O130–Zn271": 2.12, "O134–Zn271": 1.99, "O204–Zn271": 1.89}, "broken_bonds_angstrom": {"In30–O242": 3.44}}]}}], "to_add_to_HSE06's_formation_energies_eV": {"with Al from amorphous Al₂O₃ that is in equilibrium with the element O": -7.49}, "charges_tried_and_not_held": {"r²SCAN": {"+4": "a hole lay in the stack's own filled states, wholly or in part", "+3": "a hole lay in the stack's own filled states, wholly or in part", "+2": "the charge or a change of bonds went elsewhere in the stack"}}, "agreement_of_the_functionals": {"formation_energies_of_one_sign": "3 of 3"}, "run_times": ["r²SCAN relaxation in our DFT code, 26 runs (270 atoms): 71 to 1,098 s each on 16 vCPUs (AMD EPYC, AMD EPYC 9755, Intel Xeon, Intel Xeon 6975P-C).", "search of the defect's forms with the learned potential PET-MAD, 2 runs (270 atoms): 170 to 264 s each on 16 vCPUs (Intel Xeon).", "r²SCAN single point with a search for lower states in our DFT code, 4 runs (270 atoms): 135 to 696 s each on 16 vCPUs (AMD EPYC, Intel Xeon).", "r²SCAN rough single points on the proposed forms in our DFT code, 3 runs (270 atoms): 89 to 152 s each on 16 vCPUs (AMD EPYC).", "relaxations with a learned potential, and not DFT, 6 runs (270 atoms): 7 to 15 s each on one shared H100.", "HSE06 relaxation in our DFT code (270 atoms): 19 s on one H200.", "HSE06 single point with a search for lower states in our DFT code (270 atoms): 35 s on one H200.", "HSE06 relaxation in our DFT code, 3 runs (270 atoms): 425 to 633 s each on 16 vCPUs (AMD EPYC).", "HSE06 relaxation in our DFT code (270 atoms): 4,702 s on 32 vCPUs (Intel Xeon).", "HSE06 single point with a search for lower states in our DFT code, 4 runs (270 atoms): 38 to 53 s each on one H100.", "HISS single point with a search for lower states in our DFT code, 2 runs (270 atoms): 757 to 1,885 s each on 32 vCPUs (AMD EPYC).", "HISS single point with a search for lower states in our DFT code, 2 runs (270 atoms): 51 to 63 s each on one H100.", "TASK single point with a search for lower states in our DFT code, 4 runs (270 atoms): 129 to 547 s each on 16 vCPUs (AMD EPYC, Intel Xeon).", "HSE06 single point with a search for lower states in our DFT code (270 atoms): 10,000 s on 32 vCPUs (Intel Xeon).", "HSE06 relaxation in our DFT code (540 atoms): 555 s on 60 vCPUs (Intel Xeon).", "HSE06 relaxation in our DFT code, 3 runs (540 atoms): 40 to 104 s each on one H100."]}